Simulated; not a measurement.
{"formula": "TiVSi2As2", "space_group": "P4mm", "property": "Bader charges", "method": {"name": "r²SCAN, with Bader's analysis of the density", "program": "our DFT code", "known_error": "In our tests on over 100 crystals, our DFT code's and VASP's mean charges of an element differed by 0.01 e in the median, and by about 0.3 e at most, in perchlorates, where our DFT code's match a calculation with all the electrons."}, "notes": ["Sites are numbered by element in the order of the structure's list, and are given only where an element's atoms differ by 0.05 e or more.", "A Bader charge is not an oxidation state: in a salt it's usually smaller, and in an alloy it also counts how the atoms share the space.", "Our own script averages the atoms' charges, and gives any maximum of the density on a bond between two like atoms of a non-metal or metalloid to those atoms.", "Electrons between the atoms, as in an electride, count as an atom's unless the density has a maximum there."], "structure": {"cell": {"a": 3.424, "c": 7.658}, "sites": [["Ti", "1a", 0, 0, 0], ["V", "1b", 0.5, 0.5, 0.487], ["Si", "2c", 0.5, 0, 0.735], ["As", "1a", 0, 0, 0.3594], ["As", "1b", 0.5, 0.5, 0.1326]], "relaxed_in": "r²SCAN", "starting_structure": "a calculated one from the Open Quantum Materials Database"}, "values": {"mean_charges_e": {"Ti": 1.38, "V": 1.06, "Si": -0.45, "As": -0.77}, "charges_of_unlike_sites_e": {"As1": -0.69, "As2": -0.85}, "mean_basin_volumes_Å3": {"Ti": 9.7, "V": 10.0, "Si": 15.4, "As": 19.6}}, "ground_state": {"method": "r²SCAN", "program": "our DFT code", "energy_above_hull_meV_per_atom": 59, "magnetic_order": "none"}, "run_times": {"this_property": ["Our DFT code, r²SCAN single point with Bader charges (6 atoms, 968 k-points): 18 s on 4 vCPUs (AMD EPYC)."]}}